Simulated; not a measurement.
{"title": "On HfF₄(-111), one Hf atom takes 1 OCH₃ in exchange for the surface's halide", "sort": "ligand exchange", "process": "A model of a step in thermal atomic layer etching. Materials and reagents are varied systematically, so this pair needn't be a known or workable etch.", "surface": "HfF₄(-111). The reacting atom is one of the top Hf atoms, chosen for its low coordination. It starts with 6 F as neighbours, of which 2 F are terminal.", "notation": "Each energy is that of its equation's right side less the left, so it's negative where energy is released. What isn't in square brackets is a gas.", "series": [{"series": "On fluorides and fluorinated surfaces, a metal atom takes 1 OCH₃ in exchange for the surface's halide", "what_changes": "the surface", "here": "HfF₄(-111)"}, {"series": "On surfaces of HfF₄, a metal atom takes 1 OCH₃ in exchange for the surface's halide", "what_changes": "the face or the site", "here": "HfF₄(-111)"}, {"series": "On HfF₄(-111), one Hf atom takes 1 of an anionic ligand in exchange for the surface's halide", "what_changes": "the ligand", "here": "OCH₃"}, {"series": "On HfF₄(-111), one Hf atom takes one OCH₃ after another", "what_changes": "their number", "here": 1}], "method": {"slab": "The slab was cut from the crystal, at r²SCAN+rVV10's lattice, as a stoichiometric and nonpolar one whose ending the learned potential PET-MAD chose. Both its sides were relaxed in r²SCAN+rVV10 before its lowest atoms were held. For this record DFT relaxed all but the 69 held atoms of the slab's 195 (Hf₃₉F₁₅₆), in a periodic cell of 12.51 by 15.25 Å at 111° (1.78 nm²) that is 35 Å high.", "dft": "Plane-wave PAW DFT in our DFT code, with a cutoff of 570 eV (around which the plane waves fade out), the Γ point alone, Gaussian smearing of 0.02 eV and a dipole correction. Each gas is one molecule in a box, at the same cutoff. Structures were converged on r²SCAN+rVV10's own forces, to 0.03 eV/Å unless a doubt says otherwise, by our optimiser, in which a learned potential only chooses the next point. Each energy is then a single point with a search for lower electronic states, magnetic ones included. The values in HSE06-D3(BJ), rev-vdW-DF2, RPBE and ωB97M-V are such single points on r²SCAN+rVV10's structures, and not those methods' own minima or saddles. RPBE has no dispersion term, so can put a state that dispersion binds, as it does a large adsorbed molecule, far too high.", "search": "Each changed surface was searched with the potential PET-MAD-S 1.6, learned from r²SCAN without spin, with D3(BJ) added, in 144 to 480 relaxations from random starts, short hot dynamics, ligands placed anew and hops of anions. Only forms in which every ligand is whole and bonded to the reacting atom, and no other metal atom has moved by over 1.6 Å, were counted. Those counts include a deeper search, from new starts and with more moves of anions, for the surface without its Hf atom and 4 F. The vacancy was also searched without the limit on moves, which gained 0.1 eV at most. Molecules' shapes and spins were searched with the learned potential OrbMol-v2. DFT relaxed the lowest one or few of each, and its own lowest is given. A lower form may exist.", "crystal": "The bulk crystal is HfF₄ in the space group C2/c, relaxed in r²SCAN+rVV10, with a 3×3×4 mesh of k-points."}, "known_errors": ["This sort missed our check against the temperatures at which chlorosilanes and TiCl₄ begin to etch fluoride powders, which tests only an order. Over 17 cases, the energy of an atom's whole removal from one flat face in r²SCAN+rVV10 put 28 of 38 like pairs (74%) in the measured order, where the mark was 75% and chance gives 50%. Those cases rest on seven slabs, and no other ligand or sort of surface was tested.", "A search with twice the effort and another seed led DFT to a form of one of the changed surfaces over 0.1 eV lower in 11 of 46 repeated cases (by up to 1.33 eV). Those repeats were made without any deeper search. On halides, slabs with 1.5 to 2.1 times the atoms changed 12 cases' energies by 0.076 eV on average (2.1% of their mean size), and by at most 0.22. VASP, on the same structures and where it found the same total moments, changed 26 cases' energies by 0.035 eV on average (1.3% of their mean size), and by at most 0.18. A finer k-mesh changed 24 cases' energies by 0.007 eV on average (0.2% of their mean size), and by at most 0.08.", "With two or more ligands on the atom, one search alone can miss a far lower form. ", "Molecules and crystals passed our check of the changes between like cases, against measured or tabulated enthalpies, which include the vibrations that these energies lack. r²SCAN+rVV10's mean errors, with their shares of the enthalpies' mean size, were 0.17 eV (5%) for 19 sublimations of halides, 0.10 eV (9%) for 13 gaseous dimers and adducts, 0.31 eV (33%) for 9 gas reactions that each exchange two to four F for Cl (half of it from InF₃ alone) and 0.33 eV (35%) for 4 reactions that form gaseous acetylacetonates. In the first two groups its values mostly lie above the enthalpies. On r²SCAN+rVV10's structures the four shares were 4, 8, 50 and 52% in HSE06-D3(BJ); 11, 10, 39 and 46% in rev-vdW-DF2; 43, 42, 41 and 53% in RPBE; 4, 5, 35 and 24% in ωB97M-V.", "Energies are electronic ones, extrapolated to no smearing, with no zero-point, thermal or entropy terms and no spin–orbit coupling. They hold for this slab and coverage, and the slab's size wasn't varied for this case.", "These are differences between minima. No barrier was calculated, nor any decomposition of the ligands, and each gas is the one written molecule, though some would condense or form larger ones."], "values": [{"quantity": "energy to take up the last ligand from its acid", "definition": "[the starting surface] + CH₃OH → [the surface with 1 OCH₃ on its Hf atom and 1 F fewer] + HF", "eV": {"r²SCAN+rVV10": 0.06, "HSE06-D3(BJ)": -0.01, "rev-vdW-DF2": 0.03, "RPBE": 0.26, "ωB97M-V": 0.04}, "agreement": "The 4 methods with dispersion lie on both sides of zero, and span 0.07 eV. RPBE, without dispersion, has the same sign as r²SCAN+rVV10."}, {"quantity": "energy for the atom to leave with its ligands", "definition": "[the surface with 1 OCH₃ on its Hf atom and 1 F fewer] → [the surface without its Hf atom and 4 F] + HfF₃(OCH₃)", "eV": {"r²SCAN+rVV10": 3.27, "HSE06-D3(BJ)": 3.12, "rev-vdW-DF2": 2.66, "RPBE": 1.32, "ωB97M-V": 3.24}, "agreement": "The 4 methods with dispersion agree on the sign, and span 0.61 eV, or 19% of r²SCAN+rVV10's value. RPBE, without dispersion, has the same sign as r²SCAN+rVV10."}, {"quantity": "energy for the atom to leave as its plain halide", "definition": "[the starting surface] → [the surface without its Hf atom and 4 F] + HfF₄", "eV": {"r²SCAN+rVV10": 2.96, "HSE06-D3(BJ)": 2.79, "rev-vdW-DF2": 2.35, "RPBE": 1.16, "ωB97M-V": 2.95}, "agreement": "The 4 methods with dispersion agree on the sign, and span 0.61 eV, or 21% of r²SCAN+rVV10's value. RPBE, without dispersion, has the same sign as r²SCAN+rVV10."}, {"quantity": "energy of the whole removal from this site", "definition": "[the starting surface] + CH₃OH → [the surface without its Hf atom and 4 F] + HfF₃(OCH₃) + HF", "eV": {"r²SCAN+rVV10": 3.32, "HSE06-D3(BJ)": 3.11, "rev-vdW-DF2": 2.68, "RPBE": 1.58, "ωB97M-V": 3.28}, "agreement": "The 4 methods with dispersion agree on the sign, and span 0.64 eV, or 19% of r²SCAN+rVV10's value. RPBE, without dispersion, has the same sign as r²SCAN+rVV10."}, {"quantity": "energy of the whole removal from the bulk crystal", "definition": "[one Hf atom's share of the bulk crystal] + CH₃OH → HfF₃(OCH₃) + HF", "eV": {"r²SCAN+rVV10": 3.09, "HSE06-D3(BJ)": 2.7, "rev-vdW-DF2": 2.31, "RPBE": 0.9, "ωB97M-V": 3.1}, "agreement": "The 4 methods with dispersion agree on the sign, and span 0.79 eV, or 26% of r²SCAN+rVV10's value. RPBE, without dispersion, has the same sign as r²SCAN+rVV10."}, {"quantity": "energy to take up the last ligand from another reagent", "definition": "[the starting surface] + Si(CH₃)₃(OCH₃) → [the surface with 1 OCH₃ on its Hf atom and 1 F fewer] + SiF(CH₃)₃", "eV": {"r²SCAN+rVV10": -0.49, "HSE06-D3(BJ)": -0.52, "rev-vdW-DF2": -0.48, "RPBE": -0.36, "ωB97M-V": -0.47}, "agreement": "The 4 methods with dispersion agree on the sign, and span 0.05 eV, or 10% of r²SCAN+rVV10's value. RPBE, without dispersion, has the same sign as r²SCAN+rVV10."}, {"quantity": "energy of the whole removal from this site by that reagent", "definition": "[the starting surface] + Si(CH₃)₃(OCH₃) → [the surface without its Hf atom and 4 F] + HfF₃(OCH₃) + SiF(CH₃)₃", "eV": {"r²SCAN+rVV10": 2.78, "HSE06-D3(BJ)": 2.6, "rev-vdW-DF2": 2.18, "RPBE": 0.96, "ωB97M-V": 2.77}, "agreement": "The 4 methods with dispersion agree on the sign, and span 0.60 eV, or 22% of r²SCAN+rVV10's value. RPBE, without dispersion, has the same sign as r²SCAN+rVV10."}], "states": {"about": "All of these are r²SCAN+rVV10's, unless a key names another method. An atom's number is its place in the cell, and a bonded neighbour is any atom within about 1.3 times the sum of the covalent radii. A slab's gap and edges are those of the whole thin slab at its k-points, surface states and underside included, so they aren't the material's own. Where a molecule has no bound empty level, its LUMO is a state of its box. The dipole is the whole cell's, and is positive where its positive end is on top. Numbers differ from state to state. Positions are those of the reacting atom, its ligands and their bonded neighbours, or of the atoms around a vacancy, with the vacuum along +z.", "each": [{"state": "the starting surface", "formula": "Hf₃₉F₁₅₆", "bonded_neighbours_Å": {"Hf13": "F174 1.88, F175 1.88, F153 2.07, F76 2.08, F77 2.09, F82 2.13"}, "bonds_that_tie_it_to_the_surface_Å": {"Hf13": [2.07, 2.08, 2.09, 2.13]}, "bader_charges_e": {"Hf13": 2.89}, "gap_eV": {"r²SCAN+rVV10": 6.02, "HSE06-D3(BJ)": 7.61}, "band_edges_from_the_vacuum_eV": {"r²SCAN+rVV10": {"highest_filled": -10.51, "lowest_empty": -4.49}, "HSE06-D3(BJ)": {"highest_filled": -11.7, "lowest_empty": -4.09}}, "dipole_e_Å": -0.11, "positions_Å": "Hf13 6.33 10.29 19.48; F76 5.63 12.05 18.63; F77 7.32 10.35 17.64; F82 4.81 9.64 18.13; F153 6.89 8.31 19.21; F174 7.81 11.00 20.38; F175 5.08 10.06 20.86"}, {"state": "the surface with 1 OCH₃ on its Hf atom and 1 F fewer", "formula": "Hf₃₉CH₃OF₁₅₅", "other_starts_relaxed_by_dft_lie_higher_by_eV": [0.07, 0.1, 0.16], "bonded_neighbours_Å": {"Hf13": "O195 1.86, F174 1.89, F153 2.09, F76 2.10, F77 2.10, F82 2.15"}, "bonds_that_tie_it_to_the_surface_Å": {"Hf13": [2.09, 2.1, 2.1, 2.15]}, "ligands'_bonds_to_metal_atoms_Å": ["OCH₃: O195–Hf13 1.86"], "rise_from_its_starting_place_Å": 0.01, "bader_charges_e": {"Hf13": 2.82, "O195": -1.2, "sum over the ligands": -0.54}, "gap_eV": {"r²SCAN+rVV10": 4.09, "HSE06-D3(BJ)": 5.33}, "band_edges_from_the_vacuum_eV": {"r²SCAN+rVV10": {"highest_filled": -8.35, "lowest_empty": -4.26}, "HSE06-D3(BJ)": {"highest_filled": -9.19, "lowest_empty": -3.86}}, "dipole_e_Å": 0.12, "positions_Å": "Hf13 6.36 10.30 19.49; F76 5.62 12.04 18.59; F77 7.30 10.31 17.61; F82 4.82 9.64 18.13; F153 6.91 8.29 19.21; F174 5.09 10.08 20.87; O195 7.82 11.07 20.34; C196 8.96 11.77 20.79; H197 8.86 12.83 20.54; H198 9.03 11.68 21.88; H199 9.85 11.35 20.33"}, {"state": "CH₃OH", "formula": "CH₄O", "bonded_neighbours_Å": {"H1": "O2 0.96"}, "bader_charges_e": {"H1": 0.56, "O2": -1.11}}, {"state": "HF", "formula": "HF", "bonded_neighbours_Å": {"H1": "F2 0.92"}, "bader_charges_e": {"H1": 0.72, "F2": -0.72}}, {"state": "the surface without its Hf atom and 4 F", "formula": "Hf₃₈F₁₅₂", "other_starts_relaxed_by_dft_lie_higher_by_eV": [0.0, 0.03, 0.03, 0.12], "bonded_neighbours_Å": {"F170": "Hf32 2.03, Hf9 2.42", "F75": "Hf35 2.17, Hf11 2.18", "Hf9": "8 F at 1.87 to 2.57", "Hf35": "F174 1.87, F149 2.04, F161 2.04, F155 2.13, F139 2.15, F75 2.17, F152 2.21", "Hf32": "F170 2.03, F152 2.04, F79 2.04, F80 2.07, F73 2.10, F154 2.11, F142 2.14", "F149": "Hf35 2.04, Hf20 2.21", "Hf20": "8 F at 1.90 to 2.27"}, "gap_eV": {"r²SCAN+rVV10": 6.05, "HSE06-D3(BJ)": 7.62}, "dipole_e_Å": 0.03, "positions_Å": "Hf9 4.80 12.93 17.19; Hf20 10.87 8.55 17.15; Hf32 4.08 8.89 16.50; Hf35 7.25 6.85 17.81; F75 7.18 8.93 17.17; F149 9.14 7.55 18.10; F170 4.79 10.53 17.47"}, {"state": "HfF₃(OCH₃)", "formula": "HfCH₃OF₃", "bonded_neighbours_Å": {"Hf1": "O5 1.88, F4 1.90, F2 1.90, F3 1.90"}, "bader_charges_e": {"Hf1": 2.74, "F2": -0.71, "F3": -0.71, "F4": -0.71, "O5": -1.25}, "homo_lumo_gap_eV": {"r²SCAN+rVV10": 7.13, "HSE06-D3(BJ)": 7.78}, "positions_Å": "Hf1 8.23 7.64 9.04; F2 8.88 6.08 8.16; F3 6.36 7.49 9.30; F4 9.09 7.81 10.72; O5 8.60 9.15 7.99; C6 8.89 10.29 7.21; H7 9.36 9.99 6.28; H8 7.96 10.83 6.98; H9 9.56 10.95 7.76"}, {"state": "HfF₄", "formula": "HfF₄", "bonded_neighbours_Å": {"Hf1": "F5 1.89, F2 1.89, F4 1.89, F3 1.89"}, "bader_charges_e": {"Hf1": 2.78, "F5": -0.69}}, {"state": "Si(CH₃)₃(OCH₃)", "formula": "SiC₄H₁₂O", "bonded_neighbours_Å": {"Si1": "O14 1.65, C6 1.86, C10 1.87, C2 1.87"}, "bader_charges_e": {"Si1": 3.05, "C10": -0.73, "O14": -1.42}}, {"state": "SiF(CH₃)₃", "formula": "SiC₃H₉F", "bonded_neighbours_Å": {"Si1": "F2 1.61, C11 1.86, C3 1.86, C7 1.86"}, "bader_charges_e": {"Si1": 3.06, "F2": -0.88, "C11": -0.75}}]}, "run_times": ["r²SCAN+rVV10 relaxation in our DFT code, with the learned potential PET-MAD choosing the steps, 15 runs (190 to 199 atoms): 114 to 1,067 s each on 16 vCPUs (AMD EPYC, Intel Xeon).", "r²SCAN+rVV10 single point in our DFT code, with a search for lower electronic states, 15 runs (190 to 199 atoms): 252 to 792 s each on 16 vCPUs (AMD EPYC, Intel Xeon).", "search for low forms with the learned potential PET-MAD and D3(BJ), 6 runs (190 to 199 atoms): 3,201 to 8,924 s each on 16 vCPUs (AMD EPYC).", "rev-vdW-DF2 single point in our DFT code, with a search for lower electronic states, 4 runs (190 to 199 atoms): 109 to 279 s each on 16 vCPUs (AMD EPYC, Intel Xeon).", "RPBE single point in our DFT code, with a search for lower electronic states, 4 runs (190 to 199 atoms): 140 to 234 s each on 16 vCPUs (Intel Xeon).", "HSE06-D3(BJ) single point in our DFT code, with a search for lower electronic states (195 atoms): 31 s on one H200.", "ωB97M-V single point in our DFT code, with a search for lower electronic states (195 atoms): 111 s on one H200.", "HSE06-D3(BJ) single point in our DFT code, with a search for lower electronic states, 3 runs (190 to 199 atoms): 33 to 40 s each on one H100.", "ωB97M-V single point in our DFT code, with a search for lower electronic states, 3 runs (190 to 199 atoms): 108 to 124 s each on one H100.", "search for a molecule's low forms with the learned potential OrbMol-v2, 6 runs (2 to 18 atoms): 9 to 34 s each on 8 vCPUs (AMD EPYC, Intel Xeon).", "r²SCAN+rVV10 relaxation of a molecule in our DFT code, with the learned potential OrbMol-v2 choosing the steps, 6 runs (2 to 18 atoms): 12 to 27 s each on 16 vCPUs (AMD EPYC).", "r²SCAN+rVV10 single point of a molecule in our DFT code, with a search for lower electronic states, 6 runs (2 to 18 atoms): 32 to 66 s each on 8 vCPUs (AMD EPYC).", "rev-vdW-DF2 single point of a molecule in our DFT code, with a search for lower electronic states, 6 runs (2 to 18 atoms): 18 to 58 s each on 8 vCPUs (AMD EPYC).", "RPBE single point of a molecule in our DFT code, with a search for lower electronic states, 6 runs (2 to 18 atoms): 9 to 42 s each on 8 vCPUs (AMD EPYC).", "HSE06-D3(BJ) single point of a molecule in our DFT code, with a search for lower electronic states, 3 runs (2 to 14 atoms): 19 to 38 s each on 8 vCPUs (AMD EPYC).", "ωB97M-V single point of a molecule in our DFT code, with a search for lower electronic states, 2 runs (2 to 6 atoms): 66 to 80 s each on 8 vCPUs (AMD EPYC).", "HSE06-D3(BJ) single point of a molecule in our DFT code, with a search for lower electronic states, 3 runs (5 to 18 atoms): 9 to 11 s each on one H200.", "ωB97M-V single point of a molecule in our DFT code, with a search for lower electronic states, 3 runs (9 to 18 atoms): 18 to 20 s each on one H200.", "ωB97M-V single point of a molecule in our DFT code, with a search for lower electronic states (5 atoms): 17 s on one H100.", "a run of our DFT code that needed more memory (14 atoms): 55 s on 8 vCPUs (AMD EPYC).", "r²SCAN+rVV10 single point of the bulk crystal in our DFT code, with a search for lower electronic states (30 atoms): 32 s on 16 vCPUs (AMD EPYC).", "rev-vdW-DF2 single point of the bulk crystal in our DFT code, with a search for lower electronic states (30 atoms): 13 s on 16 vCPUs (AMD EPYC).", "RPBE single point of the bulk crystal in our DFT code, with a search for lower electronic states (30 atoms): 12 s on 16 vCPUs (AMD EPYC).", "HSE06-D3(BJ) single point of the bulk crystal in our DFT code, with a search for lower electronic states (30 atoms): 26 s on one H200.", "ωB97M-V single point of the bulk crystal in our DFT code, with a search for lower electronic states (30 atoms): 43 s on one H200."]}